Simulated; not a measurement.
{"formula": "LaFeGa3", "space_group": "Pm-3m", "property": "orbital make-up of the electronic states", "method": {"name": "r²SCAN, with Löwdin's projections of the states", "program": "our DFT code", "known_error": "In our tests on 61 crystals, our DFT code and VASP agreed within 0.05 eV on a centre and 1 point on a share nine times in ten, but another choice of orbitals often changes a share by 10 to 60% of itself, and typically moves a centre by 0.1 eV, or by 0.3 for an early metal's d and 0.7 for a metal's p."}, "notes": ["Our DFT code projects the states on free atoms' orbitals, made orthogonal by Löwdin's method, and our own script averages over energy, so counts and shares are approximate.", "A shell's centre is the mean energy of the middle 80% of its filled states, over all its element's atoms, and its marks are the means around their 10% and 90% points. Its count includes its share of the bonds, so a formally empty shell has one too.", "Energies are from the Fermi level, and states are counted down to −12 eV, or −17 for La 5d, Ga 4s and Ga 4p. A shell may have gaps between its marks, so its centre is a mean and needn't be a level. Weight in a distant band can pull a mark far out, and the centre too.", "Densities of states are of both spins, and are converged to about 5%, except beside narrow peaks and in dips. Those at the Fermi level are averaged over about 0.1 eV, so beside a steep edge they take in its tail.", "The rest of the states lies in shells that aren't named, such as most elements' outer s, or in no orbital, as between the atoms. Most metals' empty p shells aren't projected on, so their neighbours' counts and shares take in part of that weight.", "The d shell of La is wide enough to take in part of the neighbours' states, so its weight in the filled states and at the Fermi level can be too high.", "The f shell of La is empty in the free atom, so its count is mixed in from other states, and its weight in the filled states and at the Fermi level depends much on the projection.", "The remaining notes are on the crystal's structure and ground state.", "r²SCAN puts the magnetic metals Cr, Fe and Co too low in energy beside many of their compounds, so one that has been made can seem unstable, most of all where that element is among its competing phases.", "r²SCAN can give a metal moments that are too large, or that the real one lacks, and can choose the wrong order."], "caution": "The crystal's structure or ground state is in some doubt; see the notes after the results.", "values": {"filled_shells": {"La 5d": {"electrons_per_atom": 2.3, "centre_eV": -2.53, "lower_mark_eV": -6.7, "upper_mark_eV": -0.3}, "La 4f": {"electrons_per_atom": 0.2, "centre_eV": -1.5, "lower_mark_eV": -5.0, "upper_mark_eV": -0.1}, "Fe 3d": {"electrons_per_atom": 7.0, "centre_eV": -2.38, "lower_mark_eV": -3.9, "upper_mark_eV": -0.7}, "Ga 4s": {"electrons_per_atom": 1.2, "centre_eV": -6.34, "lower_mark_eV": -8.5, "upper_mark_eV": -4.1}, "Ga 4p": {"electrons_per_atom": 2.0, "centre_eV": -2.81, "lower_mark_eV": -6.9, "upper_mark_eV": -0.8}}, "states_at_the_fermi_level_per_eV_per_atom": 0.33, "mean_states_per_eV_per_atom_in_ranges_from_the_fermi_level": {"−1.5 to 0 eV": 0.5, "−0.3 to 0 eV": 0.61, "0 to 0.3 eV": 0.15, "0 to 1.5 eV": 0.63}, "shares_at_the_fermi_level_percent": {"Fe 3d": 37, "Ga 4p": 28, "La 5d": 25, "La 4f": 4, "Ga 4s": 2, "the rest": 3}, "states_at_the_fermi_level_per_eV_per_atom_of_its_element": {"La 5d": 0.42, "La 4f": 0.066, "Fe 3d": 0.62, "Ga 4s": 0.012, "Ga 4p": 0.15}}, "structure": {"cell": {"a": 4.617}, "sites": [["La", "1a", 0, 0, 0], ["Fe", "1b", 0.5, 0.5, 0.5], ["Ga", "3c", 0, 0.5, 0.5]], "relaxed_in": "r²SCAN", "starting_structure": "a calculated one from the Alexandria database"}, "ground_state": {"method": "r²SCAN", "program": "our DFT code", "energy_above_hull_meV_per_atom": 152, "magnetic_order": "antiferromagnetic"}, "notes_on_the_results": {"notes": ["Within 1.5 eV of the Fermi level the density of states, per eV and atom and averaged over about 0.1 eV, is highest (1.39) at +1.40 eV. Within 1.5 eV of the Fermi level it is lowest (0.13) at +0.20 eV.", "The remaining notes are on the crystal's structure and ground state.", "In its magnetic order, a distortion strains the crystal by up to 0.3%, which is averaged out in the structure that is given."]}, "run_times": {"this_property": ["Our DFT code, r²SCAN single point with density of states (10 atoms, 256 k-points, 1,372-point k-mesh for the density of states, spin-polarised): 23 s on 16 vCPUs (AMD EPYC)."]}}